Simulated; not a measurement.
{"formula": "Ba2Y2O5", "space_group": "C2/m", "property": "relaxed structure and formation energy", "method": {"name": "r²SCAN", "program": "dft", "known_error": "On oxides and halides in our tests, it missed measured formation enthalpies by 0.07 eV per atom and volumes by 1% on average. Its competing phases and elements may have used any of our builds. Put on one zero, their energies agreed within 0.13 meV per atom in nine of ten, but about one magnetic run in fifty ended in another state."}, "notes": ["A learned potential took the relaxation's first steps, and DFT finished it. No distortion of lower symmetry was looked for, except any that an order of spins or orbitals brings, so the crystal may be unstable against one.", "The hull is built from a list of measured and predicted phases of these elements, in the same method. Most of those were relaxed by a learned potential and then loosely by DFT, which in a few left the potential's cell as it was.", "In our tests the cohesive energies of 22 transition metals missed by 0.4 eV per atom on average, and a compound carries its elements' errors in proportion.", "A label such as O1 counts that element's sites, in the structure's order.", "The formation energy is relative to bcc Ba, hcp Y (ferromagnetic in r²SCAN, unlike the real metal; the moments lower that metal by about 40 meV per Y atom) and O₂ molecules.", "The gap in r²SCAN is typically 20 to 30% too narrow, by our tests."], "structure": {"cell": {"a": 12.346, "b": 4.299, "c": 7.082, "beta": 123.71}, "sites": [["Ba", "4i", 0.3702, 0, 0.0214], ["Y", "4i", 0.1125, 0, 0.4132], ["O", "2a", 0, 0, 0], ["O", "4i", 0.1133, 0, 0.7265], ["O", "4i", 0.3442, 0, 0.6188]], "relaxed_in": "r²SCAN", "before_relaxation": {"source": "a calculated one from the Alexandria database", "space_group": "C2/m", "cell": {"a": 12.524, "b": 4.333, "c": 7.164, "beta": 123.8}, "sites": [["Ba", "4i", 0.3702, 0, 0.0196], ["Y", "4i", 0.1126, 0, 0.4145], ["O", "2a", 0, 0, 0], ["O", "4i", 0.1131, 0, 0.7266], ["O", "4i", 0.344, 0, 0.6176]]}}, "values": {"formation_energy_eV_per_atom": -3.345, "energy_above_hull_meV_per_atom": 56, "cohesive_energy_eV_per_atom": 6.29, "band_gap_eV": 3.34, "gap_is_direct": false, "least_direct_gap_eV": 3.5, "density_g_per_cm3": 5.66, "volume_Å3_per_atom": 17.37, "magnetic_order": "none", "dimensions_of_bonding": 3, "is_polar": false, "nearest_neighbours_Å": {"Y–O": 2.21, "Ba–O": 2.66}, "neighbours": {"Ba": "7 O at 2.66 to 2.99 Å", "Y": "6 O at 2.21 to 2.45 Å", "O1": "2 Y at 2.45 Å (180° apart) and 4 Ba at 2.73 Å", "O2": "2 Y at 2.21 and 2.39 Å (103° apart) and 3 Ba (1 at 2.66 and 2 at 2.73 Å)", "O3": "3 Y (2 at 2.26 and 1 at 2.38 Å) and 2 Ba at 2.69 and 2.99 Å"}, "shortest_distances_of_other_pairs_Å": {"Ba–Ba": 3.38, "Ba–Y": 3.47, "Y–Y": 3.61}, "lowest_mixture_of_other_formulas": [{"formula": "BaY2O4", "space_group": "Pnma", "share_of_atoms": 0.778, "formation_energy_eV_per_atom": -3.585, "structure_is_from": "the Materials Project"}, {"formula": "BaO", "space_group": "Fm-3m", "share_of_atoms": 0.222, "formation_energy_eV_per_atom": -2.759, "structure_is_from": "the Materials Project"}], "energy_above_that_mixture_meV_per_atom": 56}, "notes_on_the_results": {"notes": ["Through its 7 O, Ba shares faces with 1 Ba and 2 Y, edges with 4 Ba and 3 Y, and corners with 2 Ba and 4 Y. Through its 6 O, Y shares faces with 2 Ba, edges with 3 Ba and 3 Y, and corners with 4 Ba and 3 Y (Y–O–Y 145 to 180°).", "Another structure of this formula, one built by analogy in space group Pbam, lies 5 meV per atom below the crystal. That structure has a formation energy of −3.351 eV per atom and 18.0 Å³ per atom, and is listed with 18 atoms in its primitive cell. On its own mesh of k-points, that structure's gap is 3.3 eV in r²SCAN.", "No moments survive from a start with parallel spins.", "The band gap is indirect, from the zone-boundary point k = (1, 0, 0) to a point near k = (1, 0.33, 0). The least direct gap lies at a point near k = (1, 0.29, 0). Here k is in the reciprocal axes of the conventional cell."]}, "run_times": {"relaxation_and_ground_state": ["The learned potential PET-MAD, first guess at the structure, which DFT may not use (9 atoms): 10 s on 4 vCPUs (AMD EPYC).", "r²SCAN single point, 2 runs (9 atoms): 13 s (72 k-points, spin-polarised) and 13 s (270 k-points) on 4 vCPUs (AMD EPYC).", "r²SCAN relaxation (9 atoms, 72 k-points, 5 steps): 10 s on 4 vCPUs (Intel Xeon 6975P-C).", "r²SCAN single point with band energies, 3 runs (9 atoms, 72 k-points): from 7 s (bands at 37 k-points) to 16 s (bands at 112 k-points) on 4 vCPUs, summing to 30 s.", "Together these used 5.1 vCPU-minutes."]}}